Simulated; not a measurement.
{"title": "Selective deposition: H₂ [hydrogen] on what Mo(NMe₂)₄ [tetrakis(dimethylamido)molybdenum] leaves on amorphous Al₂O₃ with 7.2 OH per nm²", "notation": "A star marks what is bound to the surface. NMe₂ is dimethylamido. Where an atom is called the face's, it may be the fragment's.", "series": [{"series": "Selective deposition: H₂ [hydrogen] on what Mo(NMe₂)₄ [tetrakis(dimethylamido)molybdenum] leaves on each surface", "what_changes": "the surface"}, {"series": "Selective deposition: H₂ [hydrogen] on what each precursor leaves on amorphous Al₂O₃ with 7.2 OH per nm²", "what_changes": "the precursor"}, {"series": "Selective deposition: each co-reactant on what Mo(NMe₂)₄ [tetrakis(dimethylamido)molybdenum] leaves on amorphous Al₂O₃ with 7.2 OH per nm²", "what_changes": "the co-reactant"}], "method": {"slab": "The slab was cut from a glass that the learned potential PET-MAD-S 1.6 quenched from the melt, and that r²SCAN+rVV10 relaxed to zero stress. Its lower part is held, and carries three split water molecules. That potential placed the water, and annealed the slab, and r²SCAN+rVV10 then chose among several forms. It carries the product of the fastest first reaction that was found, O–H* + Mo(NMe₂)₄ → O–Mo(NMe₂)₃* + HNMe₂. For this record DFT relaxed all but the 52 held atoms of the slab's 138 (Al₃₆MoC₆H₃₁N₃O₆₁), in a periodic cell of 10.36 by 10.70 Å at 90° (1.11 nm²) that is 30 Å high.", "dft": "Plane-wave PAW DFT, with a cutoff of 540 eV (around which the plane waves fade out), the Γ point alone, Gaussian smearing of 0.01 eV and a dipole correction. Each gas is one molecule in a box, at the same cutoff. Structures were converged on r²SCAN+rVV10's own forces, to 0.03 eV/Å unless a doubt says otherwise, by our optimiser, in which a learned potential only chooses the next point. Each energy is then a single point with a search for lower electronic states, magnetic ones included. The values in HSE06-D3(BJ), optB88-vdW, rev-vdW-DF2 and ωB97M-V are such single points on r²SCAN+rVV10's structures, and not those methods' own minima or saddles.", "search_for_poses": "The bound state is the lowest unreacted one that the searches for reactions met, so only places near the reacting sites were tried.", "search_for_reactions": "The sorts of reaction were chosen by rule, from the molecule's groups and the face's sites. Each was searched with the potential PET-MAD (PET-MAD-S 1.6, learned from r²SCAN without spin), with D3(BJ) added, from many docked starts at a few sites of each kind, by climbing from half-made bonds and by driving them. A second search with a learned potential proposed further paths. DFT followed the likeliest paths of the likeliest sorts, going by their tops and by how firmly their products are held. A product is its own path's, and a lower one may lie at another site. A saddle has a negative curvature in DFT, and was followed down on both sides. No barrier was searched for between the gas, the bound state and a path's own start. A lower path, or another reaction altogether, may exist.", "warnings": "The optimiser's points go through the program's interface for dynamics, which can warn of a trajectory's energy whenever the search jumps to an unrelated structure. A real change of electronic state at a given structure shows against its single point, and is then listed as a doubt.", "states": "All of these are r²SCAN+rVV10's, unless a key names another method. An atom's number is its place in the cell, and a bonded neighbour is any atom within about 1.3 times the sum of the covalent radii, which at a saddle can be a mere contact. Energies count from the surface before the step, with any arriving gas far away. An imaginary wavenumber is from DFT's curvature along a direction that the optimiser's model gave, so its size is a lower limit. Atoms' moments are Hirshfeld's. A slab's gap and edges are those of the whole thin slab at its k-points, surface states and underside included, so they aren't the material's own. Where a molecule has no bound empty level, its LUMO is a state of its box. The dipole is the whole cell's, and is positive where its positive end is on top. Lists of vibrations hold the other atoms still, and so can give a smaller imaginary one. Positions are those of the molecule and the atoms that hold it, with the vacuum along +z."}, "known_errors": ["This method's transition states missed our check against measurements: r²SCAN+rVV10 put 18 of 19, mostly of small molecules on silicon and metals, lower against the gas than experiments do, and was off by 0.38 eV on average (76% of their mean size, or 3.7 decades in a rate at 250 °C), and rev-vdW-DF2 by 0.30 eV (59%). A second check judged r²SCAN+rVV10's mean errors by pass marks that we fixed beforehand. Its measurements are mostly of small molecules, and its desorptions mostly of weakly bound ones, near 200 K. The 55 free-energy barriers to desorption from metals were 22% off, mostly too high, which passes, but is no better than guessing one value for all (rev-vdW-DF2 was 30% off, mostly too low, and misses). Without Au and Ag r²SCAN+rVV10's error is 32%, which would miss. The 31 on bare oxides and graphite were 18% off, which passes (rev-vdW-DF2 was 29% off, and misses). The 20 prefactors of desorption were 1.5 decades off, mostly too high, which only just passes, but is no better than guessing one value for all. The 16 free-energy barriers to a first reaction on metals were 26% off, mostly too low, which misses (rev-vdW-DF2 was 26% off, mostly too low, and misses). The 14 free-energy barriers to a layer's decomposition on metals were 51% off, mostly too high, which misses, and is no better than guessing one value for all (rev-vdW-DF2 was 50% off, and misses). The worst was four times too high, in a perfect layer that left its fragments no free site, and 3 more layers gave no value. The 10 chances that a precursor reacts at a collision were 4.2 decades off, too high in 8, which misses, and is no better than guessing one value for all (rev-vdW-DF2 was 4.0 decades off, too high in 8, and misses). About half of those references are our estimates from the dose that saturates a face, whereas the calculation is for its best site. The 12 chances that H₂ or CH₄ reacts at a collision with a metal were 1.6 decades off, too high in 12, which passes (rev-vdW-DF2 was 1.0 decades off, too high in 10, and passes). The 43 full layers' densities were 27% off, which misses. On metals the outcome was right for 42 of 43 molecules that react on heating, and 18 of 27 that leave whole, which misses. Another 5 of its slowest cases hadn't ended. No rate was checked for a precursor of Mo, Ru or Hf, on a native oxide, or for any precursor on a layer.", "In r²SCAN+rVV10, 39 bound states moved by 0.02 eV on average (1% of the binding), and by 0.2 eV at most. The tops of 34 fastest reactions moved by 0.11 eV (11% of the barrier): four were lower by 0.1 to 0.5 eV, and three were higher, the worst by 0.8 and 1.2 eV. Once a slower reaction's top fell by 0.5 eV, which made it the fastest. Both searches share their potentials and their rules for sites, so they can miss the same path.", "Outside the rates, energies are electronic ones, extrapolated to no smearing, with no zero-point, thermal or entropy terms and no spin–orbit coupling. They hold for this slab and coverage, and the slab's size wasn't varied for this case.", "The face is one ideal slab, without steps, defects or impurities other than any that its description names, and it carries one such molecule in each cell.", "These are calculated steps on ideal slabs, and no forecast of whether or where a film grows, even where the methods agree. A rule that we built on such steps called 22 of 50 published cases of selective deposition rightly (44%), where always saying “no selectivity” gets 25.", "The Al₂O₃ slab isn't in its lowest form. The values here count from the slab as it was prepared, unless they say otherwise."], "doubts": ["This is one patch of 1.1 nm² of one glass, whose sites differ from each other and from other patches'.", "The fragment is taken as given. By r²SCAN+rVV10 at 250 °C and 10 Pa it forms at 10^4.1 s⁻¹ for each site. That first reaction has doubts of its own.", "Some of these results are doubtful; see the notes after them."], "binding": {"value": {"quantity": "adsorption energy, which is negative where it binds. With its sign turned it's the barrier to desorption, if none lies in the way of adsorption", "eV": {"r²SCAN+rVV10": -0.1, "HSE06-D3(BJ)": -0.13, "optB88-vdW": -0.12, "rev-vdW-DF2": -0.1, "ωB97M-V": -0.11}, "agreement": "The slab's 5 methods with dispersion agree on the sign, and span 0.03 eV, or 30% of r²SCAN+rVV10's value."}, "held_by": "no bond or hydrogen bond, going by distances", "shortest_distances_Å": {"its H to the face's O": 2.34}, "states": {"the surface alone": {"bonded_neighbours_Å": {"H102": "O103 0.97", "O105": "H106 0.96, Al75 1.73"}, "bader_charges_e": {"H102": 0.6, "O105": -1.43}, "moments_muB": {"cell": 2.0, "Mo111": 1.66}, "gap_eV": {"r²SCAN+rVV10": 1.7, "HSE06-D3(BJ)": 2.8}, "band_edges_from_the_vacuum_eV": {"r²SCAN+rVV10": {"highest_filled": -3.75, "lowest_empty": -2.06}, "HSE06-D3(BJ)": {"highest_filled": -4.5, "lowest_empty": -1.71}}, "dipole_e_Å": 0.21}, "the free molecule": {"bonded_neighbours_Å": {"H139": "H140 0.74"}, "bader_charges_e": {"H139": 0.0}, "homo_lumo_gap_eV": {"r²SCAN+rVV10": 10.91, "HSE06-D3(BJ)": 11.49}}, "the bound molecule": {"bonded_neighbours_Å": {"H102": "O103 0.97", "O105": "H106 0.96, Al75 1.73", "H139": "H140 0.75"}, "bader_charges_e": {"H102": 0.6, "O105": -1.43, "H139": 0.06, "sum over the atoms from the gas": 0.0}, "moments_muB": {"cell": 2.0, "Mo111": 1.66}, "gap_eV": {"r²SCAN+rVV10": 1.68, "HSE06-D3(BJ)": 2.78}, "dipole_e_Å": 0.19}}, "vibrations": {"method": "r²SCAN+rVV10, harmonic, with imaginary wavenumbers written as negative", "moving_atoms": "H2", "zero_point_energy_less_the_reactants_eV": 0.08, "wavenumbers_per_cm": [4292, 510, 415, 237, 154, 130]}, "positions_Å": "Al75 9.08 13.13 15.81; H102 8.80 10.29 17.49; O103 8.64 9.64 16.80; O105 9.96 13.06 17.30; H106 10.82 13.47 17.37; H139 8.73 12.02 18.99; H140 8.29 11.60 19.43"}, "notes_on_the_binding": ["HSE06-D3(BJ)'s values are less sure, since the program warned of the surface alone and the bound molecule (dispersion reference change)."], "reactions": [{"sort": "transfer of its hydrogen to the fragment's NMe₂", "equation": "Mo(NMe₂)₃* + H₂ → MoH(NMe₂)₂* + HNMe₂", "reacting_bonds": {"where_the_path's_search_began": "at the grafted Mo, with the molecule's hydrogen going straight to the NMe₂", "bonds_to_form": ["H140–N122", "Mo111–H139"], "bonds_to_break": ["H139–H140"], "bonds_free_to_break_or_stay": ["Al89–N122", "Mo111–N122"]}, "outcome": "One saddle was found on the path. The product has a lower form, which DFT relaxed from another start, and the way to it wasn't calculated.", "doubts": ["Some of these results are doubtful; see the notes after them."], "values": [{"quantity": "barrier, from the bound molecule to the highest saddle", "eV": {"r²SCAN+rVV10": 0.66, "HSE06-D3(BJ)": 0.75, "optB88-vdW": 0.74, "rev-vdW-DF2": 0.69, "ωB97M-V": 0.88}, "agreement": "The slab's 5 methods with dispersion span 0.22 eV, or 33% of r²SCAN+rVV10's value."}, {"quantity": "energy of the highest saddle, from the reactants apart", "eV": {"r²SCAN+rVV10": 0.56, "HSE06-D3(BJ)": 0.63, "optB88-vdW": 0.61, "rev-vdW-DF2": 0.59, "ωB97M-V": 0.77}, "agreement": "The slab's 5 methods with dispersion agree on the sign, and span 0.21 eV, or 37% of r²SCAN+rVV10's value."}, {"quantity": "reaction energy with all the products on the surface, from the reactants apart", "eV": {"r²SCAN+rVV10": -0.31, "HSE06-D3(BJ)": -0.5, "optB88-vdW": -0.14, "rev-vdW-DF2": -0.15, "ωB97M-V": -0.39}, "agreement": "The slab's 5 methods with dispersion agree on the sign, and span 0.36 eV, or 116% of r²SCAN+rVV10's value."}, {"quantity": "reaction energy with the by-product in the gas, from the reactants apart", "eV": {"r²SCAN+rVV10": 1.25, "HSE06-D3(BJ)": 0.95, "optB88-vdW": 1.42, "rev-vdW-DF2": 1.27, "ωB97M-V": 1.2}, "agreement": "The slab's 5 methods with dispersion agree on the sign, and span 0.47 eV, or 38% of r²SCAN+rVV10's value."}, {"quantity": "the same, with the product in its settled form", "eV": {"r²SCAN+rVV10": 1.0, "HSE06-D3(BJ)": 0.85, "optB88-vdW": 1.17, "rev-vdW-DF2": 1.0, "ωB97M-V": 1.03}, "agreement": "The slab's 5 methods with dispersion agree on the sign, and span 0.32 eV, or 32% of r²SCAN+rVV10's value."}, {"quantity": "desorption energy of the by-product, which includes the surface's relaxation afterwards, with no barrier searched for", "eV": {"r²SCAN+rVV10": 1.56, "HSE06-D3(BJ)": 1.46, "optB88-vdW": 1.56, "rev-vdW-DF2": 1.41, "ωB97M-V": 1.6}, "agreement": "The slab's 5 methods with dispersion agree on the sign, and span 0.19 eV, or 12% of r²SCAN+rVV10's value."}], "notes": ["HSE06-D3(BJ)'s values are less sure, since the program warned of the surface before the step and the adsorbed complex (dispersion reference change)."], "states": [{"state": "the path's start", "is": "a minimum", "energy_eV": 0.48, "lengths_Å": {"H140–N122": 2.23, "Mo111–H139": 2.02, "H139–H140": 0.77, "Al89–N122": 1.96, "Mo111–N122": 2.45}, "other_bonds_since_the_reactants": "Mo111–H140 formed"}, {"state": "the saddle", "is": "a saddle", "energy_eV": 0.56, "lengths_Å": {"H140–N122": 1.74, "Mo111–H139": 1.92, "H139–H140": 0.85, "Al89–N122": 1.94, "Mo111–N122": 2.81}, "angles_deg": {"H139–H140–N122": 173, "Al89–N122–H140": 103, "Mo111–N122–H140": 42, "H140–H139–Mo111": 77, "N122–Mo111–H139": 63}, "imaginary_wavenumber_per_cm": 167, "bonded_neighbours_Å": {"Al89": "O90 1.84, O71 1.89, O81 1.91, O78 1.97, O56 2.31, N122 1.94", "Mo111": "H140 1.92, H139 1.92, N113 1.96, N131 1.97, O71 1.99, O103 2.10", "N122": "C121 1.46, C123 1.46, Al89 1.94", "H139": "H140 0.85, Mo111 1.92", "H140": "H139 0.85, Mo111 1.92"}, "bader_charges_e": {"Al89": 2.59, "Mo111": 2.04, "N122": -1.29, "H139": -0.19, "H140": 0.14}, "moments_muB": {"cell": 2.0, "Mo111": 1.59}, "gap_eV": {"r²SCAN+rVV10": 1.82, "HSE06-D3(BJ)": 2.9}, "dipole_e_Å": 0.32}, {"state": "the path's end", "is": "a minimum", "energy_eV": -0.31, "lengths_Å": {"H140–N122": 1.03, "Mo111–H139": 1.75, "H139–H140": 1.83, "Al89–N122": 2.06, "Mo111–N122": 3.26}, "bonded_neighbours_Å": {"Al89": "O90 1.83, O71 1.89, O81 1.91, O78 1.95, O56 2.20, N122 2.06", "Mo111": "H139 1.75, N131 1.96, N113 1.96, O71 2.01, O103 2.21", "N122": "H140 1.03, C123 1.48, C121 1.48, Al89 2.06", "H139": "Mo111 1.75", "H140": "N122 1.03"}, "bader_charges_e": {"Al89": 2.59, "Mo111": 1.95, "N122": -1.21, "H139": -0.45, "H140": 0.39}, "moments_muB": {"cell": 2.0, "Mo111": 1.73}, "gap_eV": {"r²SCAN+rVV10": 2.26, "HSE06-D3(BJ)": 3.57}, "dipole_e_Å": 0.19}, {"state": "the surface after the step", "is": "a minimum", "lengths_Å": {"Mo111–H139": 1.73}, "bonded_neighbours_Å": {"Al89": "O90 1.82, O71 1.84, O81 1.86, O56 1.88, O78 1.92", "Mo111": "H139 1.73, N131 1.94, N113 1.98, O71 1.99, O103 2.30", "H139": "Mo111 1.73"}, "bader_charges_e": {"Al89": 2.59, "Mo111": 1.93, "H139": -0.43}, "moments_muB": {"cell": 2.0, "Mo111": 1.77}, "gap_eV": {"r²SCAN+rVV10": 2.39, "HSE06-D3(BJ)": 3.5}, "band_edges_from_the_vacuum_eV": {"r²SCAN+rVV10": {"highest_filled": -4.43, "lowest_empty": -2.05}, "HSE06-D3(BJ)": {"highest_filled": -5.31, "lowest_empty": -1.8}}, "dipole_e_Å": -0.16}, {"state": "the leaving gas", "is": "a molecule of C₂H₇N", "lengths_Å": {"H140–N122": 1.01}, "bonded_neighbours_Å": {"N122": "H140 1.01, C121 1.45, C123 1.45", "H140": "N122 1.01"}, "bader_charges_e": {"N122": -1.03, "H140": 0.34}, "homo_lumo_gap_eV": {"r²SCAN+rVV10": 5.14, "HSE06-D3(BJ)": 5.59}}, {"state": "the settled product", "bonded_neighbours_Å": {"Al89": "O90 1.80, O71 1.84, O81 1.86, O56 2.05, O78 2.06, H139 1.88", "Mo111": "H139 1.82, N113 1.92, N131 1.98, O71 2.02, O103 2.20", "H139": "Mo111 1.82, Al89 1.88"}, "bader_charges_e": {"Al89": 2.58, "Mo111": 2.0, "H139": -0.58}, "moments_muB": {"cell": 2.0, "Mo111": 1.68}, "gap_eV": {"r²SCAN+rVV10": 1.98, "HSE06-D3(BJ)": 3.06}, "dipole_e_Å": 0.04}], "vibrations_at_its_top": {"method": "r²SCAN+rVV10, harmonic, with imaginary wavenumbers written as negative", "moving_atoms": "C2H8N", "zero_point_energy_less_the_reactants_eV": 0.14, "wavenumbers_per_cm": [3095, 3080, 2989, 2980, 2938, 2914, 2846, 1657, 1511, 1497, 1491, 1474, 1450, 1422, 1251, 1170, 1138, 1106, 1070, 990, 951, 920, 513, 503, 429, 338, 312, 284, 261, 214, 177, 108, -136]}, "positions_Å": {"the saddle": "O56 8.65 6.01 13.52; O71 8.93 6.87 15.90; O78 6.47 7.11 14.85; O81 6.03 4.65 14.91; Al89 7.57 5.61 15.52; O90 8.65 4.12 15.40; O103 8.47 9.64 16.78; Mo111 8.83 7.77 17.68; N113 10.65 8.35 18.12; C121 5.74 6.31 17.67; N122 7.01 5.65 17.38; C123 7.00 4.34 18.04; H124 5.59 6.42 18.75; H125 5.70 7.29 17.20; H126 4.90 5.71 17.29; H127 6.79 4.44 19.11; H128 7.96 3.83 17.93; H129 6.21 3.70 17.61; N131 7.66 8.32 19.16; H139 9.25 6.11 18.55; H140 8.48 5.97 18.23", "the surface after the step": "O56 8.65 5.98 13.50; O71 8.87 6.79 15.87; O78 6.50 7.12 14.79; O81 6.08 4.69 14.91; Al89 7.68 5.64 15.08; O90 8.68 4.13 15.31; O103 8.49 9.64 16.81; Mo111 8.94 7.57 17.71; N113 10.69 8.28 18.30; N131 7.35 7.70 18.82; H139 9.26 5.99 18.32"}, "notes_on_the_results": {"doubts": ["The path's start lies 0.58 eV above the adsorbed complex. No path up to it was converged, so a higher saddle may lie there."]}}], "rates": {"about": "Rates are by transition-state theory, from each named method's energies on r²SCAN+rVV10's structures, with a value for each temperature. The spread is the range of the methods' logarithms. rev-vdW-DF2 and optB88-vdW are close kin, so their agreement shows little. Gases are ideal, with their translation, rigid rotation, symmetry number and spin. Calculated vibrations are r²SCAN+rVV10's harmonic ones, of the whole molecule and of the surface's light atoms that it engages. A small imaginary one counts as real, and any under 50 cm⁻¹ is raised to that. Every site is taken to cover 0.2 nm², to match the calculated one, to ignore its neighbours and to trap each molecule that strikes it while it's empty. Desorption follows from that by detailed balance. “At once” marks a constant over kT/h, about 10¹³ s⁻¹, where this theory fails and no spread is given. A reaction's rate is how fast an unreacted site is converted for good, if that were its only reaction. A product can fall back until its by-product leaves, or until a further step uses it up, which is assumed to take a second. Only the time that a site spends unreacted is counted, so a rate can exceed that step's. The rate includes the wait for a molecule, so it can't exceed the collisions, and methods that all reach that limit may still differ on the barrier. Tunnelling, other conformers and a weakly bound molecule's free gliding are left out, so the spread isn't the whole error. These are single steps on an ideal face, and not rates of growth.", "celsius": [150, 250, 350, 450], "gas_pressure_Pa": 10, "log10_collisions_with_a_site_per_second": [5.3, 5.2, 5.2, 5.1], "the_whole_molecule": {"vibrations": "calculated", "entropy_of_adsorption_J_per_mol_K_at_250_C_and_1_bar": -88, "desorption": {"log10_rate_constant_per_second": {"r²SCAN+rVV10": ["at once", "at once", "at once", "at once"], "rev-vdW-DF2": ["at once", "at once", "at once", "at once"], "optB88-vdW": ["at once", "at once", "at once", "at once"], "HSE06-D3(BJ)": ["at once", "at once", "at once", "at once"], "ωB97M-V": ["at once", "at once", "at once", "at once"]}}, "log10_share_of_sites_taken_if_it_did_not_react": {"r²SCAN+rVV10": [-8.3, -8.4, -8.4, -8.4], "rev-vdW-DF2": [-8.3, -8.4, -8.4, -8.4], "optB88-vdW": [-8.0, -8.1, -8.2, -8.2], "HSE06-D3(BJ)": [-8.0, -8.1, -8.2, -8.2], "ωB97M-V": [-8.2, -8.3, -8.3, -8.3], "spread": [0.3, 0.3, 0.2, 0.2]}}, "reactions": [{"equation": "Mo(NMe₂)₃* + H₂ → MoH(NMe₂)₂* + HNMe₂", "vibrations": "calculated", "over_its_transition_state_from_the_bound_molecule": {"log10_prefactor_per_second_at_250_C": 11.1, "arrhenius_activation_energy_eV_at_250_C": {"r²SCAN+rVV10": 0.66, "rev-vdW-DF2": 0.69, "optB88-vdW": 0.74, "HSE06-D3(BJ)": 0.75, "ωB97M-V": 0.88}, "log10_rate_constant_per_second": {"r²SCAN+rVV10": [3.2, 4.7, 5.7, 6.5], "rev-vdW-DF2": [2.9, 4.4, 5.5, 6.3], "optB88-vdW": [2.3, 4.0, 5.1, 5.9], "HSE06-D3(BJ)": [2.1, 3.8, 5.0, 5.8], "ωB97M-V": [0.6, 2.6, 4.0, 4.9], "spread": [2.6, 2.1, 1.7, 1.6]}}, "log10_reverse_rate_constant_per_second": {"r²SCAN+rVV10": [3.8, 5.5, 6.7, 7.6], "rev-vdW-DF2": [5.4, 6.9, 7.9, 8.6], "optB88-vdW": [5.2, 6.7, 7.7, 8.4], "HSE06-D3(BJ)": [0.7, 3.0, 4.6, 5.8], "ωB97M-V": [0.4, 2.8, 4.4, 5.6], "spread": [5.0, 4.1, 3.5, 3.0]}, "desorption_of_its_by_product": {"log10_prefactor_per_second_at_250_C": 18.4, "arrhenius_activation_energy_eV_at_250_C": {"r²SCAN+rVV10": 1.42, "rev-vdW-DF2": 1.27, "optB88-vdW": 1.42, "HSE06-D3(BJ)": 1.32, "ωB97M-V": 1.45}, "log10_rate_constant_per_second": {"r²SCAN+rVV10": [1.4, 4.7, 6.9, 8.4], "rev-vdW-DF2": [3.3, 6.2, 8.1, 9.5], "optB88-vdW": [1.5, 4.7, 6.9, 8.5], "HSE06-D3(BJ)": [2.7, 5.7, 7.7, 9.2], "ωB97M-V": [1.1, 4.4, 6.6, 8.2], "spread": [2.2, 1.8, 1.5, 1.3]}}, "log10_chance_that_a_colliding_molecule_reacts_before_it_leaves": {"r²SCAN+rVV10": [-12.6, -9.7, -8.1, -7.1], "rev-vdW-DF2": [-12.9, -9.9, -8.3, -7.3], "optB88-vdW": [-14.6, -11.3, -9.1, -7.7], "HSE06-D3(BJ)": [-11.1, -9.5, -8.4, -7.6], "ωB97M-V": [-12.9, -10.9, -9.5, -8.5], "spread": [3.5, 1.8, 1.4, 1.4]}, "log10_rate_per_site_per_second": {"r²SCAN+rVV10": [-7.4, -4.5, -2.9, -2.0], "rev-vdW-DF2": [-7.6, -4.7, -3.1, -2.2], "optB88-vdW": [-9.4, -6.1, -3.9, -2.6], "HSE06-D3(BJ)": [-5.9, -4.3, -3.2, -2.4], "ωB97M-V": [-7.6, -5.6, -4.3, -3.4], "spread": [3.5, 1.8, 1.4, 1.4]}}]}, "notes_on_the_results": {"doubts": ["D3's coefficients for Mo switch near these structures, by a step of about 0.13 eV for each such atom, so HSE06-D3(BJ)'s values are less sure."]}, "run_times": ["r²SCAN+rVV10 relaxation, with the learned potential PET-MAD choosing the steps, 7 runs (130 to 140 atoms): 99 to 530 s each on 16 vCPUs (AMD EPYC, Intel Xeon).", "r²SCAN+rVV10 single point, with a search for lower electronic states, 10 runs (130 to 140 atoms): 81 to 181 s each on 16 vCPUs (AMD EPYC, Intel Xeon).", "r²SCAN+rVV10 relaxation of a molecule in the DFT code, with the learned potential PET-MAD choosing the steps, 2 runs (2 to 10 atoms): 13 to 51 s each on 8 vCPUs (AMD EPYC, Intel Xeon).", "r²SCAN+rVV10 single point of a molecule in the DFT code, with a search for lower electronic states, 2 runs (2 to 10 atoms): 18 to 62 s each on 8 vCPUs (AMD EPYC, Intel Xeon).", "search for the step's paths with the learned potential PET-MAD and D3(BJ) (140 atoms): 3,155 s on 16 vCPUs (AMD EPYC).", "first guesses at the step's saddles with the learned potential PET-MAD and D3(BJ) (140 atoms): 383 s on 16 vCPUs (AMD EPYC).", "searches for saddles and their ends with a learned potential, and not DFT, 3 runs (140 atoms): 13 to 173 s each on one shared H100.", "turning groups about their bonds, with no energies: 2 s on 4 vCPUs (AMD EPYC).", "checks of the proposed structures with the learned potential PET-MAD and D3(BJ) (140 atoms): 502 s on 8 vCPUs (AMD EPYC).", "r²SCAN+rVV10 search for saddles and their ends in the DFT code, with the learned potential PET-MAD choosing the steps (140 atoms): 1,409 s on 32 vCPUs (AMD EPYC).", "anneals by molecular dynamics, and relaxations with a learned potential, and not DFT (130 atoms): 14 s on one shared H100.", "rev-vdW-DF2 single point of a molecule in the DFT code, with a search for lower electronic states, 2 runs (2 to 10 atoms): 10 to 53 s each on 8 vCPUs (AMD EPYC, Intel Xeon).", "optB88-vdW single point of a molecule in the DFT code, with a search for lower electronic states, 2 runs (2 to 10 atoms): 10 to 53 s each on 8 vCPUs (AMD EPYC, Intel Xeon).", "HSE06-D3(BJ) single point of a molecule in the DFT code, with a search for lower electronic states, 2 runs (2 to 10 atoms): 9 to 63 s each on 8 vCPUs (AMD EPYC, Intel Xeon).", "ωB97M-V single point of a molecule in the DFT code, with a search for lower electronic states, 2 runs (2 to 10 atoms): 25 to 111 s each on 8 vCPUs (AMD EPYC, Intel Xeon).", "rev-vdW-DF2 single point, with a search for lower electronic states, 2 runs (130 to 138 atoms): 64 to 88 s each on 16 vCPUs (AMD EPYC, Intel Xeon).", "optB88-vdW single point, with a search for lower electronic states, 2 runs (130 to 138 atoms): 66 to 76 s each on 16 vCPUs (AMD EPYC, Intel Xeon).", "HSE06-D3(BJ) single point, with a search for lower electronic states, 2 runs (130 to 138 atoms): 373 to 426 s each on 16 vCPUs (AMD EPYC).", "ωB97M-V single point, with a search for lower electronic states, 2 runs (130 to 138 atoms): 887 to 991 s each on 16 vCPUs (AMD EPYC).", "rev-vdW-DF2 single points on 4 structures in the DFT code, with a search for lower electronic states (140 atoms): 245 s on 16 vCPUs (AMD EPYC).", "optB88-vdW single points on 4 structures in the DFT code, with a search for lower electronic states (140 atoms): 370 s on 16 vCPUs (Intel Xeon).", "HSE06-D3(BJ) single points on 4 structures in the DFT code, with a search for lower electronic states (140 atoms): 1,787 s on 16 vCPUs (AMD EPYC).", "ωB97M-V single points on 4 structures in the DFT code, with a search for lower electronic states (140 atoms): 5,183 s on 16 vCPUs (Intel Xeon).", "r²SCAN+rVV10 force constants by finite differences in the DFT code, 5 runs (130 to 140 atoms): 113 to 1,607 s each on 16 vCPUs (AMD EPYC, Intel Xeon).", "r²SCAN+rVV10 force constants by finite differences in the DFT code, 2 runs (2 to 10 atoms): 25 to 183 s each on 8 vCPUs (AMD EPYC)."]}